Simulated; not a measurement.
{"formula": "AgGeO(AsO4)", "space_group": "C2/c", "property": "effective masses", "method": {"name": "r²SCAN without spin–orbit coupling or phonons, as the bare bands' conductivity masses, averaged over each edge's carriers at 300 K", "program": "The DFT code and BoltzTraP2 26.3.1"}, "notes": ["A carrier's mass is the harmonic mean over directions.", "The distance to the next band is the least at one k-point, among the states within 0.1 eV of the edge.", "Coordinates of k are in the reciprocal axes of the conventional cell.", "The remaining notes are on the crystal's structure and ground state.", "r²SCAN puts Cu's and Ag's filled d levels too high, so such a compound's gap is typically 0.8 to 1.5 eV too narrow, and can close."], "caution": "Some of these results are doubtful; see the notes after them.", "structure": {"cell": {"a": 6.707, "b": 8.81, "c": 6.83, "beta": 113.94}, "sites": [["Ag", "4e", 0, 0.334, 0.25], ["Ge", "4a", 0, 0, 0], ["As", "4e", 0, 0.6884, 0.25], ["O", "4e", 0, 0.0656, 0.25], ["O", "8f", 0.104, 0.2001, 0.6109], ["O", "8f", 0.195, 0.4262, 0.9226]], "relaxed_in": "r²SCAN", "starting_structure": "a calculated one from the Alexandria database"}, "values": {"electron_mass_mₑ": 0.32, "electron_masses_by_direction_mₑ": {"along b": 0.29, "at 5° from the normal to the ab plane": 0.31, "at 5° from a": 0.37}, "electron_density_of_states_mass_mₑ": 0.32, "effective_density_of_conduction_states_at_300_K_per_cm3": 4.5e+18, "conduction_bottom_at": "Γ", "distance_to_the_next_conduction_band_eV": 2.32, "hole_mass_mₑ": 4.3, "hole_masses_by_direction_mₑ": {"along b": 2.9, "at 3° from the normal to the bc plane": 4.3, "at 3° from c": 8.8}, "hole_density_of_states_mass_mₑ": 4.2, "effective_density_of_valence_states_at_300_K_per_cm3": 2.1e+20, "valence_top_at": "zone-boundary point k = (0, 1, 0)", "distance_to_the_next_valence_band_eV": 0.11}, "ground_state": {"method": "r²SCAN", "program": "dft", "energy_above_hull_meV_per_atom": 40, "magnetic_order": "none"}, "notes_on_the_results": {"notes": ["The gap of these bands, 1.08 eV, is well under HSE06's with spin–orbit coupling, 2.30, so a light band's mass is probably too light."], "on_the_method": {"known_error": "We have no test on bands as narrow as its holes', whose masses depend strongly on the functional, and whose real carriers often hop as small polarons."}}, "run_times": {"this_property": ["r²SCAN single point with band energies, 5 runs (16 atoms, 48 k-points): from 9 s (bands at 86 k-points) to 16 s (bands at 190 k-points) on 16 vCPUs (AMD EPYC), summing to 67 s.", "BoltzTraP2, band interpolation and Boltzmann transport (16 atoms, 4 bands, 532 irreducible k-points): 9 s on 4 vCPUs (AMD EPYC).", "Together these used 18 vCPU-minutes."]}}